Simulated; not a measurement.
{"formula": "K2Nb3Br9", "space_group": "C2/m", "property": "relaxed structure and formation energy", "method": {"name": "r²SCAN+rVV10", "program": "dft", "known_error": "On compounds with a large volume per atom in our tests, it missed measured formation enthalpies by 0.06 eV per atom and volumes by 1.7% on average. Its competing phases and elements may have used any of our builds. Put on one zero, their energies agreed within 0.13 meV per atom in nine of ten, but about one magnetic run in fifty ended in another state."}, "notes": ["A learned potential took the relaxation's first steps, and DFT finished it. No distortion of lower symmetry was looked for, except any that an order of spins or orbitals brings, so the crystal may be unstable against one.", "The hull is built from a list of measured and predicted phases of these elements, in the same method. Most of those were relaxed by a learned potential and then loosely by DFT, which in a few left the potential's cell as it was.", "In our tests the cohesive energies of 22 transition metals missed by 0.4 eV per atom on average, and a compound carries its elements' errors in proportion.", "A label such as Nb1 counts that element's sites, in the structure's order.", "The formation energy is relative to bcc K, bcc Nb and solid Br₂.", "The gap of a halide in r²SCAN+rVV10 is typically 25 to 35% too narrow, by our tests."], "caution": "Some of these results are doubtful; see the notes after them.", "values": {"formation_energy_eV_per_atom": -1.345, "energy_above_hull_meV_per_atom": 0, "cohesive_energy_eV_per_atom": 3.88, "band_gap_eV": 1.1, "gap_is_direct": false, "least_direct_gap_eV": 1.14, "density_g_per_cm3": 4.42, "volume_Å3_per_atom": 28.85, "magnetic_order": "none", "dimensions_of_bonding": 3, "is_polar": false, "nearest_neighbours_Å": {"Nb–Br": 2.59, "K–Br": 3.15}, "neighbours": {"K": "11 Br at 3.15 to 4.10 Å [1 more Br at 4.65 Å]", "Nb1 and Nb2": "5 Br at 2.59 to 2.84 Å and 4 Nb at 2.95 to 2.97 Å", "Br1": "2 Nb at 2.61 Å (69° apart) and 2 K at 3.62 Å", "Br2": "2 Nb at 2.62 Å (69° apart) and 4 K (2 at 4.01 and 2 at 4.10 Å)", "Br3": "1 Nb at 2.79 Å and 2 K at 3.15 Å", "Br4": "2 Nb at 2.59 and 2.60 Å (69° apart)", "Br5": "1 Nb at 2.84 Å and 3 K (2 at 3.19 and 1 at 3.26 Å)", "Br6": "2 Nb at 2.61 Å (69° apart) and 2 K at 3.49 and 4.04 Å"}, "lowest_mixture_of_other_formulas": [{"formula": "Nb3Br8", "space_group": "R-3m", "share_of_atoms": 0.688, "formation_energy_eV_per_atom": -1.123, "structure_is_from": "the Materials Project"}, {"formula": "KBr", "space_group": "Fm-3m", "share_of_atoms": 0.286, "formation_energy_eV_per_atom": -1.979, "structure_is_from": "the Materials Project"}, {"formula": "Nb", "share_of_atoms": 0.027}], "energy_above_that_mixture_meV_per_atom": -7}, "structure": {"cell": {"a": 10.694, "b": 16.894, "c": 9.937, "beta": 115.86}, "sites": [["K", "8j", 0.0989, 0.1598, 0.3252], ["Nb", "4i", 0.3886, 0, 0.1297], ["Nb", "8j", 0.1319, 0.4127, 0.1381], ["Br", "4g", 0, 0.2852, 0], ["Br", "4i", 0.173, 0, 0.662], ["Br", "4i", 0.2381, 0, 0.2995], ["Br", "8j", 0.0265, 0.3929, 0.3266], ["Br", "8j", 0.1901, 0.2065, 0.6742], ["Br", "8j", 0.2028, 0.1083, 0.99]], "relaxed_in": "r²SCAN+rVV10", "before_relaxation": {"source": "a calculated one from the Materials Project", "space_group": "C2/m", "cell": {"a": 10.625, "b": 17.561, "c": 10.126, "beta": 114.86}, "sites": [["K", "8j", 0.1094, 0.1612, 0.3301], ["Nb", "4i", 0.3827, 0, 0.1244], ["Nb", "8j", 0.1299, 0.4155, 0.1359], ["Br", "4g", 0, 0.292, 0], ["Br", "4i", 0.1789, 0, 0.6674], ["Br", "4i", 0.2257, 0, 0.2901], ["Br", "8j", 0.0171, 0.3966, 0.3181], ["Br", "8j", 0.1926, 0.1997, 0.6762], ["Br", "8j", 0.1977, 0.1047, 0.9858]]}}, "notes_on_the_results": {"notes": ["In a separate calculation of its elastic constants at 0 K, a strain lowered the structure's energy, so it came out mechanically unstable. These values are for it undistorted.", "Through its 5 Br, each Nb shares corners with 4 Nb (Nb–Br–Nb 69°). That count leaves out K.", "No other structure of this formula was found to lie lower.", "No lower state came from starting with parallel or opposed spins.", "The band gap is indirect, from a point near k = (0.14, 0, 0.28) to Γ. At their nearest, the two edges' k-points lie 0.25 Å⁻¹ apart. The least direct gap lies at Γ. Here k is in the reciprocal axes of the conventional cell."]}, "run_times": {"relaxation_and_ground_state": ["The learned potential PET-MAD, first guess at the structure, which DFT may not use (28 atoms): 11 s on 4 vCPUs (Intel Xeon).", "r²SCAN+rVV10 single point, 3 runs (28 atoms): from 16 s (8 k-points, spin-polarised, light settings) to 18 s (60 k-points) on 16 vCPUs (AMD EPYC), summing to 51 s.", "r²SCAN+rVV10 single point (28 atoms, 8 k-points, light settings): 15 s on 4 vCPUs (AMD EPYC).", "r²SCAN+rVV10 relaxation (28 atoms, 18 k-points, 6 steps): 19 s on 16 vCPUs (AMD EPYC).", "r²SCAN+rVV10 single point with band energies, 3 runs (28 atoms, 20 k-points): from 13 s (bands at 20 k-points) to 29 s (bands at 44 k-points) on 16 vCPUs (AMD EPYC), summing to 60 s.", "Together these used 36 vCPU-minutes."]}}